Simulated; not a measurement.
{"formula": "DyMoO4Cl", "space_group": "C2/m", "property": "point defect", "of": {"defect": "Cl vacancy"}, "method": {"name": "HSE06 supercell at one k-point, with the atoms held where r²SCAN left them after a search in PBEsol, and corrected for its size", "program": "VASP 6.6.1, with our DFT code for the band gap and the permittivities, and pydefect 0.10.1 for the correction", "known_error": "Seven anion vacancies' levels were 0.5 eV from measured ones on average."}, "notes": ["Charges from +1 to −1 were calculated, in a supercell of 56 atoms whose images lie 9.9 Å apart. There, at one mean-value k-point, away from Γ, VASP relaxed five defect structures with PBEsol, and then, with r²SCAN, the best at each charge that the defect held. A relaxation stops, often at its first step in the second functional, once it is predicted to gain under 4 meV more in the first or 8 meV in the second, and that gain is counted. One that runs out of steps may have up to 50 meV left. The size correction (after Kumagai and Oba) uses a static permittivity of 8.2 to 9.9 by axis.", "In such a compound of Mo, HSE06's gap may be too wide as well as too narrow, and the levels' depths err with it.", "The remaining notes are on the crystal's structure and ground state.", "Dy is calculated as trivalent, with its 4f electrons held in the core, so their moment and levels are left out. Its PAW file is pslibrary's, regenerated with an added f projector that was set by agreement with VASP.", "The gap in r²SCAN is usually too narrow, but the 4f levels that are left out, above all Pr's and Tb's, can really lie inside a wide gap, and make the real one narrower still."], "values": {"host_band_gap_eV": 3.8, "stable_charges": [1, 0], "further_charges_may_be_stable": true, "transition_levels": [{"charges": "+1/0", "above_valence_band_eV": 3.17, "below_conduction_band_eV": 0.63}]}, "structure": {"cell": {"a": 10.223, "b": 7.224, "c": 6.82, "beta": 107.25}, "sites": [["Dy", "4i", 0.2229, 0, 0.1105], ["Mo", "4i", 0.3625, 0, 0.7315], ["O", "4i", 0.2953, 0, 0.4654], ["O", "4i", 0.4584, 0, 0.2007], ["O", "8j", 0.1997, 0.3106, 0.1529], ["Cl", "4i", 0.0092, 0, 0.7636]], "relaxed_in": "r²SCAN", "starting_structure": "a calculated one from the Materials Project"}, "ground_state": {"method": "r²SCAN", "program": "our DFT code", "energy_above_hull_meV_per_atom": 0, "magnetic_order_without_4f_moments": "none"}, "notes_on_the_results": {"notes": ["VASP then ran HSE06 on two of the defect's structures and on the perfect cell, with the atoms held. Those are the states that were stable in r²SCAN or might become so, and the hybrid hasn't tested any other charge. The valence-band top is the perfect cell's highest level, moved by r²SCAN's step from its k-point to the true top, and the gap of 3.8 eV is HSE06's by our DFT code. The 4f electrons of Dy are held in the core, so any band edge, level or trapping that they would bring is left out.", "As the Fermi level rises through the gap, the defect's charge goes from +1 to 0. (+1/0) lies 3.17 eV above the valence-band top and 0.63 eV below the conduction-band bottom. No negative state was found to be stable in the gap (but no starting structure put a second electron into the first one's distortion).", "Counting from the valence-band top, the study from r²SCAN's energies, in the same gap, has (+1/0) at 2.51 eV. That study's energy at a charge of 0 isn't plain r²SCAN's, whose self-interaction tends to spread a carrier. The trapped electron's energy is taken from its orbital, as calculated in the same structure without that carrier.", "At a charge of +1, its 2 nearest Dy (at first 2.70 to 2.75 Å away) move about 0.2 Å outwards, its 5 nearest O (at first 3.04 to 3.26 Å away) move about 0.1 Å inwards, and its nearest Cl (at first 3.29 Å away) moves about 0.55 Å inwards. At a charge of 0, with one unpaired electron and 83% of the atoms' spin on one Mo, its 2 nearest Dy (at first 2.70 to 2.75 Å away) move about 0.15 Å outwards, its 5 nearest O (at first 3.04 to 3.26 Å away) move about 0.15 Å inwards, and its nearest Cl (at first 3.29 Å away) moves about 0.6 Å inwards.", "With self-interaction taken out, the study in r²SCAN traps an electron 1.29 eV from the conduction-band bottom, at a charge of 0. Methods can differ by half an eV or more on such a carrier, even on one structure."]}, "run_times": {"this_property": ["Our DFT code, r²SCAN single point (14 atoms, 48 k-points): 18 s on 4 vCPUs (Intel Xeon).", "Our DFT code, HSE06 single point with band energies (14 atoms, 48 k-points, bands at 5 k-points): 2.0 min on 16 vCPUs (Intel Xeon).", "Our DFT code, r²SCAN single point with band energies (14 atoms, 84 k-points, bands at 4 k-points): 22 s on 4 vCPUs (Intel Xeon).", "Our DFT code, r²SCAN DFPT Γ-point phonons, permittivity and Born charges with their ground state (14 atoms, 48 k-points): 9.4 min on 16 vCPUs (Intel Xeon).", "pydefect, finite-size charge corrections, 12 runs: 2 to 3 s each on 4 vCPUs, summing to 26 s.", "Its runs, timed or not, include those on the perfect crystal, and the semilocal search for the defect's structures."]}}